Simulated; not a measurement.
{"formula": "VO2", "space_group": "P1", "property": "refractive index and optical absorption", "method": {"name": "r²SCAN+U by independent particles, moved to HSE06's gap, without excitons, local fields, phonons or spin–orbit coupling", "program": "dft", "known_error": "We have no test on magnets, and in our tests on 54 other crystals with direct gaps over 1.2 eV, it missed the refractive index measured below the gap by 3% on average."}, "notes": ["HSE06 can hold up moments and open a false gap in a compound that is really a metal, as many with one d electron or a mixed valence are.", "The onsets share the error of HSE06's gap. In our tests on seven magnetic oxides of Ti or V, HSE06's gap was 0.9 to 2.2 eV wider than the measured one.", "Coordinates of k are in the reciprocal axes of the conventional cell.", "The remaining notes are on the crystal's structure and ground state.", "r²SCAN+U can choose the wrong magnetic order, or give one to a crystal that really has none.", "A U can give moments to a compound with one d electron that really has none, as it does the metal SrVO₃, and VO₂, whose ions really pair.", "With a U, an order of the d orbitals can distort a crystal far more than it really does."], "caution": "Some of these results are doubtful; see the notes after them.", "structure": {"cell": {"a": 4.527, "b": 7.328, "c": 7.349, "alpha": 60.96, "beta": 89.51, "gamma": 89.96}, "sites": [["V", "1a", 0, 0, 0], ["V", "1a", 0.0004, 0.6836, 0.8184], ["V", "1a", 0.4875, 0.601, 0.2102], ["V", "1a", 0.4916, 0.391, 0.688], ["V", "1a", 0.5051, 0.8527, 0.4249], ["V", "1a", 0.5069, 0.2873, 0.1165], ["V", "1a", 0.9883, 0.1641, 0.5202], ["O", "1a", 0.2331, 0.8999, 0.5714], ["O", "1a", 0.2362, 0.1947, 0.732], ["O", "1a", 0.2385, 0.7512, 0.0238], ["O", "1a", 0.2531, 0.0412, 0.1554], ["O", "1a", 0.2626, 0.4765, 0.8712], ["O", "1a", 0.2699, 0.3287, 0.296], ["O", "1a", 0.3213, 0.6066, 0.444], ["O", "1a", 0.7294, 0.2265, 0.9277], ["O", "1a", 0.7292, 0.813, 0.2033], ["O", "1a", 0.7349, 0.6551, 0.6425], ["O", "1a", 0.7393, 0.0944, 0.3472], ["O", "1a", 0.749, 0.5218, 0.0557], ["O", "1a", 0.7506, 0.363, 0.4919], ["O", "1a", 0.8374, 0.9432, 0.7805]], "relaxed_in": "r²SCAN+U (U = 1 eV on V)", "starting_structure": "a calculated one from the Open Quantum Materials Database"}, "values": {"refractive_index_at_long_wavelengths": 2.79, "electronic_permittivity": 7.76, "refractive_index_at_589_nm": 3.47, "refractive_index_at_589_nm_by_polarisation": {"at 36° from c": 3.19, "at 30° from a": 3.57, "at 25° from b": 3.63}, "birefringence_at_long_wavelengths": 0.128, "birefringence_at_589_nm": 0.437, "abbe_number": null, "onset_of_direct_absorption_at_1_per_μm_eV": 1.94, "onset_above_band_gap_eV": 0.12, "onset_of_direct_absorption_at_10_per_μm_eV": 2.24, "direct_absorption_at_589_nm_per_μm": 3.2, "efficiency_of_an_ideal_solar_cell_0.5_μm_thick_by_direct_absorption_percent": 22.0}, "measured": ["Measured on VO2 (P21/c): electronic permittivity 9.7.", "Measured on VO2 (P21/c): electronic permittivity 12 (295 K, infrared micro-transmission).", "Measured on VO2 (P21/c): refractive index 2.76 (at 3400 nm).", "Measured on VO2 (P21/c): refractive index 2.59."], "ground_state": {"method": "r²SCAN+U", "program": "dft", "energy_above_hull_meV_per_atom": 33, "magnetic_order": "ferromagnetic"}, "notes_on_the_results": {"notes": ["Every transition is moved up by 1.48 eV, which makes the least direct gap 1.94 eV, as in HSE06. The band gap in HSE06 is 1.82 eV, and without phonons nothing is absorbed between the two.", "The transition across r²SCAN+U's least direct gap, at the zone-boundary point k = (0, 0, 0.5), is weak: its Kane energy 2|p|²/m is 0.02 eV, as a mean over polarisations. No transition at that point up to 3.0 eV higher has a mean Kane energy of 1 eV.", "The polarisations' onsets lie close together: their spread, from where one reaches 1 per μm to where all do, is 0.05 eV.", "Up to 9 eV, the mean ε₂, smoothed, has peaks of 8.1 at 2.7 eV and 8.1 at 5.7 eV.", "Light of 589 nm lies above the direct gap, so the index there is the real part of a complex one, which we haven't tested and which can change fast with the wavelength. The mean index rises by 0.1589 from 656 to 486 nm, for an Abbe number of 15.6, which doesn't count, since the crystal absorbs at or near those wavelengths.", "Sunlight (AM1.5G) offers 19.0 mA/cm² above the band gap of 1.82 eV, of which a film 500 nm thick on a mirror, with no reflection at its front, absorbs 15.7 by direct transitions. With only the radiative loss of a perfect absorber with that gap, a film's efficiency would be 22.0%. That is as uncertain as the absorption near the edge.", "The shift exceeds the gap that it corrects, so the strength of the absorption near the edge is uncertain. Where that absorption is strong, the index is uncertain too, even at long wavelengths. In a magnet one shift for all transitions is crude, and those within an ion's own shell, which colour many such crystals, are missing.", "The remaining notes are on the crystal's structure and ground state.", "The crystal's relaxation began in space group P3 with 21 atoms in the primitive cell, and didn't keep that symmetry.", "The crystal lies 33 meV per atom above another structure of this formula, one from our own calculations in space group P2_1/c.", "Another structure of this formula, a measured one (COD 3000344) in space group P2_1/c, lies 24 meV per atom below the crystal."]}, "run_times": {"this_property": ["HSE06 single point with band energies (21 atoms, 45 k-points, bands at 9 k-points, spin-polarised): 2.9 min on 16 vCPUs (AMD EPYC).", "r²SCAN+U single point with independent-particle optics, 2 runs (21 atoms, 200 k-points, spin-polarised): 2.6 min (1 k-point for the optics, 59 empty bands) and 16 min (87 empty bands) on 16 vCPUs (AMD EPYC).", "Together these used 5.8 vCPU-hours."]}}